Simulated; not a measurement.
{"formula": "BaNd2PtO5", "space_group": "P4/mbm", "property": "band gap", "method": {"name": "HSE06, without phonons or spin–orbit coupling, but for the values that name the coupling", "program": "our DFT code", "known_error": "We have no test on such crystals, and in our tests on nine compounds of Pd, Pt or Ir without moments, none an oxide, fluoride or chloride, HSE06 missed the measured gap by 0.3 eV on average, either way."}, "notes": ["If this gap lies between the filled and the empty d levels of Pt, excitations within that shell can absorb light far below it.", "Real 4f levels can lie within the gap, and absorb light below it.", "The remaining notes are on the crystal's structure and ground state.", "Nd is calculated as trivalent, with its 4f electrons held in the core, so their moment and levels are left out. Its PAW file is pslibrary's, regenerated with an added f projector that was set by agreement with VASP.", "The ground state's values with spin–orbit coupling are our DFT code's without it, plus the changes that VASP finds in r²SCAN, since our DFT code can't add it with our PAW files that hold 4f electrons in the core."], "caution": "The crystal's structure or ground state is in some doubt; see the notes after the results.", "structure": {"cell": {"a": 6.781, "c": 5.937}, "sites": [["Ba", "2a", 0, 0, 0], ["Nd", "4h", 0.1732, 0.6732, 0.5], ["Pt", "2d", 0, 0.5, 0], ["O", "2b", 0, 0, 0.5], ["O", "8k", 0.3603, 0.8603, 0.2525]], "relaxed_in": "r²SCAN", "starting_structure": "a measured one from the Crystallography Open Database"}, "values": {"band_gap_eV": 3.77, "gap_type": "indirect", "valence_top_at": "Z", "conduction_bottom_at": "M", "least_direct_gap_eV": 3.95, "least_direct_gap_at": "M", "band_gap_with_spin_orbit_eV": 3.64, "least_direct_gap_with_spin_orbit_eV": 3.78}, "ground_state": {"method": "r²SCAN", "program": "our DFT code", "energy_above_hull_meV_per_atom": 0, "band_gap_eV": 2.82, "band_gap_with_spin_orbit_eV": 2.69, "magnetic_order_without_4f_moments": "none"}, "notes_on_the_results": {"notes": ["The gap with spin–orbit coupling is HSE06's, less the 0.13 eV that the coupling takes from the gap in VASP's r²SCAN on this structure. That is only an estimate, and may be too wide, since VASP's band edges weren't searched for. The least direct gap with it is estimated in the same way. The coupling can't be added in our DFT code, since our PAW files with 4f electrons in the core are only scalar-relativistic.", "The remaining notes are on the crystal's structure and ground state.", "The crystal's relaxation began in space group P-4b2 with 18 atoms in the primitive cell, and ended within 0.03 Å of the higher symmetry of space group P4/mbm.", "The ground state's band edges weren't searched for again with spin–orbit coupling, so its gap with that may be too wide."]}, "run_times": {"this_property": ["Our DFT code, HSE06 single point with band energies (18 atoms, 36 k-points, bands at 6 k-points): 2.1 min on 16 vCPUs (AMD EPYC)."]}}